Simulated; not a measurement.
{"formula": "SrLaON", "space_group": "P4/mmm", "property": "spin–orbit splittings at the band edges", "method": {"name": "r²SCAN with spin–orbit coupling", "program": "dft", "known_error": "In our tests on 11 semiconductors with no atom heavier than tellurium, r²SCAN's split-off energies were typically 5% under the measured ones (in Carrier and Wei, arXiv:cond-mat/0403409), while its gaps are usually too narrow, and its spin splittings have had only one test against measurement (Sakano et al., arXiv:1205.3005)."}, "notes": ["The bands, and so the gap, were made self-consistent with spin–orbit coupling, with no atom moved.", "The crystal has an inversion, which with time reversal keeps every level twofold, so no band's spins are split."], "values": {"r²SCAN_gap_without_the_coupling_eV": 0.57, "r²SCAN_gap_with_the_coupling_eV": 0.43, "valence_top_at": "M", "conduction_bottom_at": "Γ", "valence_spin_splitting_meV": 0, "valence_spin_splitting_coefficient_α_eV_Å": 0, "conduction_spin_splitting_meV": 0, "conduction_spin_splitting_coefficient_α_eV_Å": 0}, "structure": {"cell": {"a": 3.692, "c": 5.273}, "sites": [["Sr", "1a", 0, 0, 0], ["La", "1d", 0.5, 0.5, 0.5], ["O", "1c", 0.5, 0.5, 0], ["N", "1b", 0, 0, 0.5]], "relaxed_in": "r²SCAN", "starting_structure": "a calculated one from the Open Quantum Materials Database"}, "ground_state": {"method": "r²SCAN", "program": "dft", "energy_above_hull_meV_per_atom": 41, "magnetic_order": "none"}, "notes_on_the_results": {"notes": ["Without the coupling, neither edge is a threefold level that lies clear of the other bands, so no split-off energy is given.", "The remaining notes are on the crystal's structure and ground state.", "At its size, the gap in r²SCAN is typically 20 to 40% too narrow, by our tests, and can be under half the real one."]}, "run_times": {"this_property": ["r²SCAN+SOC single point with band energies (4 atoms, 192 k-points, with a search for the band edges over many further k-points): 10 s on 4 vCPUs (AMD EPYC)."]}}